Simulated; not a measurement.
{"formula": "Al3BC3", "space_group": "P6_3cm", "property": "point defect", "of": {"defect": "Be on B's site", "site": ["B", "4b", "1/3", "2/3", 0.2608]}, "method": {"name": "HSE06 supercell at one k-point, with the atoms held where r²SCAN left them after a search in PBEsol, and corrected for its size", "program": "VASP 6.6.1, with our DFT code for the band gap and the permittivities, and pydefect 0.10.1 for the correction"}, "notes": ["Only the nearest neighbours are listed, so longer bonds may be left out.", "The remaining notes are on the crystal's structure and ground state.", "The gap in r²SCAN is typically 20 to 30% too narrow, by our tests."], "caution": "Some of these results are doubtful; see the notes after them.", "structure": {"cell": {"a": 5.901, "c": 15.854}, "sites": [["Al", "2a", 0, 0, 0], ["Al", "4b", "1/3", "2/3", 0.0288], ["Al", "6c", 0.3201, 0, 0.1442], ["Al", "6c", 0.3474, 0, 0.8894], ["B", "2a", 0, 0, 0.2767], ["B", "4b", "1/3", "2/3", 0.2608], ["C", "2a", 0, 0, 0.186], ["C", "2a", 0, 0, 0.3665], ["C", "4b", "1/3", "2/3", 0.1702], ["C", "4b", "1/3", "2/3", 0.3512], ["C", "6c", 0.3331, 0, 0.0169]], "relaxed_in": "r²SCAN", "starting_structure": "a calculated one from the Alexandria database"}, "values": {"host_band_gap_eV": 2.58, "stable_charges": [0, -1], "transition_levels": [{"charges": "0/-1", "above_valence_band_eV": 0.16, "below_conduction_band_eV": 2.42, "kind": "shallow acceptor"}]}, "ground_state": {"method": "r²SCAN", "program": "our DFT code", "energy_above_hull_meV_per_atom": 0, "magnetic_order": "none"}, "notes_on_the_results": {"notes": ["Charges from +1 to −1 were calculated, in a supercell of 126 atoms whose images lie 10.2 Å apart. There, at one mean-value k-point, away from Γ, VASP relaxed seven defect structures with PBEsol, and then, with r²SCAN, the best at each charge that the defect held. A relaxation stops, often at its first step in the second functional, once it is predicted to gain under 4 meV more in the first or 8 meV in the second, and that gain is counted. One that runs out of steps may have up to 50 meV left. The size correction (after Kumagai and Oba) uses a static permittivity of 8.8 to 16.7 by axis. Of two sites it is on the one that is lowest at a charge of −1, by 0.23 eV in PBEsol. Its other charges were started only there, and on another site its levels may differ.", "VASP then ran HSE06 on two of the defect's structures and on the perfect cell, with the atoms held. Those are the states that were stable in r²SCAN or might become so, and the hybrid hasn't tested any other charge. The valence-band top is the perfect cell's highest level, moved by r²SCAN's step from its k-point to the true top, and the gap of 2.6 eV is HSE06's by our DFT code.", "As the Fermi level rises through the gap, the defect's charge goes from 0 to −1. (0/−1) is shallow: no deeper state of its hole was found, and a hydrogen-like model with a calculated band mass of 1.4 free-electron masses binds it by roughly 0.16 eV. No positive state was found to be stable in the gap.", "Counting from the valence-band top, the study from r²SCAN's energies, in the same gap, has (0/−1) shallow, about 0.16 eV from the valence-band top by a hydrogen-like model.", "At a charge of −1, it has 2 C at 1.61 Å, where B had 2 C at 1.43 Å.", "In HSE06 some of the charge is in a band at a charge of 0, so that state is left out.", "These further numbers aren't settled. A state at a charge of 0 isn't counted, since some of the charge is in a band. If it is counted, then by HSE06's own states, at 0 and −1, (0/−1) lies 0.03 eV above the valence-band top. The energy of so spread a hole depends on the cell. At its one k-point, the perfect crystal's highest filled level lies 0.22 eV below the valence-band top, and the hole gains up to 0.09 eV by exchange with itself.", "A shallow level's depth isn't the hybrid's own, since the model takes its mass and permittivity from the study in r²SCAN. HSE06 often makes so wide a gap too narrow, by a few tenths of an eV or, in the widest, by over 2 eV, so levels may lie further from one edge or both than is given, and one just inside the true gap may be missed."], "on_the_method": {"known_error": "Only two deep acceptors' levels were checked, which were 0.06 and 0.13 eV deeper than measured."}}, "run_times": {"this_property": ["Our DFT code, r²SCAN single point (42 atoms, 32 k-points): 20 s on 4 vCPUs (Intel Xeon).", "Our DFT code, HSE06 single point with band energies (42 atoms, 32 k-points, bands at 1 k-point): 2.8 min on 16 vCPUs (Intel Xeon).", "Our DFT code, r²SCAN single point with band energies (42 atoms, 50 k-points, bands at 4 k-points): 18 s on 16 vCPUs (Intel Xeon).", "Our DFT code, r²SCAN DFPT Γ-point phonons, permittivity and Born charges with their ground state (42 atoms, 50 k-points, further k-points of its own for the field's response): 4.0 min on 16 vCPUs (Intel Xeon).", "pydefect, finite-size charge corrections, 10 runs: 3 to 6 s each on 4 vCPUs, summing to 37 s.", "Its runs, timed or not, include those on the perfect crystal, and the semilocal search for the defect's structures."]}}